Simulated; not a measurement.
{"formula": "Zr2MnIr", "space_group": "P4/mmm", "property": "Mössbauer parameters", "of": {"nucleus": "193Ir"}, "method": {"name": "r²SCAN", "program": "dft", "known_error": "These runs use the DFT code's usual PAW data, as the ground state did."}, "notes": ["The hyperfine field rests on the calculated magnetic order, leaves out its orbital and dipolar parts, which can be as large, and isn't given as a value. It has hardly been tested at this nucleus, and may be several times off.", "Spin–orbit coupling is left out, which can move the gradients at and beside Ir. In our tests it moved some heavy elements' by next to nothing, and Bi's in Bi₂Se₃ by over half.", "The gradients are those of the magnetic state, whose order, uneven filling of the orbitals or slight distortion can give a site a gradient or an asymmetry that the structure's symmetry forbids.", "The remaining notes are on the crystal's structure and ground state.", "r²SCAN can give a metal moments that are too large, or that the real one lacks, and can choose the wrong order."], "caution": "The crystal's structure or ground state is in some doubt; see the notes after the results.", "structure": {"cell": {"a": 3.197, "c": 7.104}, "sites": [["Zr", "2g", 0, 0, 0.2566], ["Mn", "1c", 0.5, 0.5, 0], ["Ir", "1d", 0.5, 0.5, 0.5]], "relaxed_in": "r²SCAN", "starting_structure": "a guess, made by putting other elements into a known structure and scaling its cell"}, "values": {"sites": {"Ir": {"isomer_shift_mm_per_s": 1.43, "quadrupole_splitting_mm_per_s": -1.24, "Vzz_1e21_V_per_m2": -8.06, "asymmetry": 0, "Vzz_axis": "along c", "contact_hyperfine_field_T": null}}}, "ground_state": {"method": "r²SCAN", "program": "dft", "energy_above_hull_meV_per_atom": 131, "magnetic_order": "antiferromagnetic"}, "notes_on_the_results": {"notes": ["The parameters are for atoms at rest. Velocities are for the γ ray of 73 keV. The splitting has the sign of eQVzz, for the ground level's tabulated quadrupole moment Q of +751 mb (Stone, IAEA, INDC(NDS)-0833, 2021).", "At Ir the calculation gives a contact hyperfine field of zero.", "By Löwdin's projections in the DFT code, Ir's d orbitals hold 8.03 electrons, and dxy + dx²−y² − (dxz + dyz)/2 − dz² is +0.03, with z along the axis of Vzz. These counts move charge from anions to cations, so they compare only between sites with like neighbours, and to about 0.03 electron. A positive imbalance makes Vzz more positive, but uneven p orbitals, which aren't counted, often outweigh it.", "The isomer shift is against Ir metal, from the density at the nucleus by a straight line that is fitted to the measured shifts of 7 sites. So few sites make the known error itself unsure, and five of them are complex ions, which we calculated in salts of our own choice.", "The remaining notes are on the crystal's structure and ground state.", "Against the structure on which the magnetic orders were first compared, the lowest one's relaxation strains the crystal by up to 5.1%."]}, "run_times": {"this_property": ["r²SCAN single point with electric field gradients (8 atoms, 2,592 k-points, spin-polarised): 82 s on 16 vCPUs (Intel Xeon).", "r²SCAN single point with electric field gradients on a coarser k-mesh as a check (8 atoms, 1,200 k-points, spin-polarised): 3.2 min on 4 vCPUs (Intel Xeon).", "r²SCAN single point (8 atoms, 676 k-points, spin-polarised): 51 s on 4 vCPUs (AMD EPYC).", "Together these used 38 vCPU-minutes."]}}